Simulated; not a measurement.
{"formula": "Mg2BrCl3", "space_group": "R-3m", "property": "point defect", "of": {"defect": "Cl vacancy"}, "method": {"name": "DD-RSH-CAM supercell at one k-point, with the atoms held where r²SCAN+rVV10 left them after a search in PBEsol, and corrected for its size", "program": "VASP 6.6.1, with our DFT code for the band gap and the permittivities, and pydefect 0.10.1 for the correction", "known_error": "Seven anion vacancies' levels were 0.2 eV from measured ones on average."}, "notes": ["Charges from +1 to −3 were calculated, in a supercell of 48 atoms whose images lie 10.4 Å apart. There, at one mean-value k-point, away from Γ, VASP relaxed 14 defect structures with PBEsol, and then, with r²SCAN+rVV10, the best at each charge that the defect held. A relaxation stops, often at its first step in the second functional, once it is predicted to gain under 4 meV more in the first or 8 meV in the second, and that gain is counted. One that runs out of steps may have up to 50 meV left. The size correction (after Kumagai and Oba) uses a static permittivity of 3.5 to 6.3 by axis.", "A charge more negative than −1 would be unusual for this defect, and isn't counted.", "Only the nearest neighbours are listed, so longer bonds may be left out.", "The remaining notes are on the crystal's structure and ground state.", "The gap of a halide in r²SCAN+rVV10 is typically 25 to 35% too narrow, by our tests."], "caution": "Some of these results are doubtful; see the notes after them.", "values": {"host_band_gap_eV": 8.42, "stable_charges": [1, 0, -1], "further_charges_may_be_stable": true, "transition_levels": [{"charges": "+1/0", "above_valence_band_eV": 5.82, "below_conduction_band_eV": 2.6}, {"charges": "0/-1", "above_valence_band_eV": 6.17, "below_conduction_band_eV": 2.24}]}, "structure": {"cell": {"a": 7.346, "c": 18.01}, "sites": [["Mg", "3a", 0, 0, 0], ["Mg", "9e", 0.5, 0, 0], ["Br", "6c", 0, 0, 0.2459], ["Cl", "18h", 0.1657, 0.8343, 0.5921]], "relaxed_in": "r²SCAN+rVV10", "starting_structure": "a calculated one from the Alexandria database"}, "ground_state": {"method": "r²SCAN+rVV10", "program": "our DFT code", "energy_above_hull_meV_per_atom": 5, "magnetic_order": "none"}, "notes_on_the_results": {"notes": ["VASP then ran DD-RSH-CAM on five of the defect's structures and on the perfect cell, with the atoms held. Those are the states that were stable in r²SCAN or might become so, and the hybrid hasn't tested any other charge. The valence-band top is the perfect cell's highest level, moved by r²SCAN's step from its k-point to the true top, and the gap of 8.4 eV is DD-RSH-CAM's by our DFT code. DD-RSH-CAM's share of exact exchange falls from 100% at short range to 35% at long range, which is the inverse of the crystal's electronic permittivity, and is half way between at 0.4 Å.", "As the Fermi level rises through the gap, the defect's charge seems to go from +1 to 0, then −1, then −3. (+1/0) lies 5.82 eV above the valence-band top and 2.60 eV below the conduction-band bottom. (0/−1) lies 6.17 eV above the valence-band top and 2.24 eV below the conduction-band bottom. (−1/−3) isn't settled, and came out 8.26 eV above the valence-band top and 0.15 eV below the conduction-band bottom. It takes more than one electron at once (negative U), and there the charge −2 lies 0.13 eV higher.", "Counting from the valence-band top, the study from r²SCAN+rVV10's energies, in HSE06's gap of 6.5 eV, has (+1/0) at 4.45 eV; (0/−1) at 5.04 eV. That puts (+1/0) 2.07 eV and (0/−1) 1.48 eV below HSE06's conduction-band bottom.", "At a charge of +1, its 3 nearest Mg (at first 2.51 Å away) move about 0.3 Å outwards. At a charge of 0, with one unpaired electron and 83% of the atoms' spin on three Mg, one Br and two Cl, its 3 nearest Mg (at first 2.51 Å away) move about 0.05 Å inwards. At a charge of −1, its 3 nearest Mg (at first 2.51 Å away) move about 0.35 Å inwards. At a charge of −3, one Mg atom nearby moves 1.9 Å, and then has 2 Cl at 2.64 to 3.09 Å, 1 Br at 2.82 Å and 1 Mg at 3.05 Å, while one other Mg atom moves 1.0 Å towards the site.", "That near the conduction-band bottom, and at so high a charge, (−1/−3) may not lie in the gap at all, given the error of the correction for the cell's size. At a charge of −3 the defect has more electrons than its kind usually holds. The extra electrons may be trapped on the host's atoms beside it, and no run shows whether they would be lower if trapped far away.", "The study in r²SCAN has these doubts, which the hybrid hasn't tested. With the Fermi level at the valence-band top, Br on Cl's site and a distant vacancy of Br together cost 0.7 eV less, so there this vacancy may turn into such a pair."]}, "run_times": {"this_property": ["Our DFT code, r²SCAN DFPT permittivity and Born charges with their ground state (12 atoms, 3×3×3 k-mesh, further k-points of its own for the field's response): 24 s on 4 vCPUs (Intel Xeon).", "Our DFT code, RPA@r²SCAN dielectric matrix at one q-point with its ground state (12 atoms, 4 k-points, 1,170 empty bands, 150 eV screening cutoff): 26 s on 16 vCPUs (Intel Xeon).", "Our DFT code, DD-RSH-CAM single point (12 atoms, 25 k-points): 38 s on 16 vCPUs (Intel Xeon).", "Our DFT code, r²SCAN single point, 2 runs (12 atoms): 6 s (3×3×3 k-mesh) and 7 s (5×5×5 k-mesh) on 4 vCPUs.", "Our DFT code, r²SCAN single point with band energies, 3 runs (12 atoms): from 6 s (3×3×3 k-mesh, bands at 3 k-points) to 8 s (4×4×4 k-mesh, bands at 4 k-points) on 4 vCPUs, summing to 22 s.", "Our DFT code, HSE06 single point (12 atoms, 25 k-points): 17 s on 16 vCPUs (Intel Xeon).", "Our DFT code, r²SCAN DFPT Γ-point phonons, permittivity and Born charges with their ground state (12 atoms, 3×3×3 k-mesh, further k-points of its own for the field's response): 21 s on 16 vCPUs (Intel Xeon).", "pydefect, finite-size charge corrections, 19 runs: 2 to 3 s each on 4 vCPUs, summing to 40 s.", "Its runs, timed or not, include those on the perfect crystal, and the semilocal search for the defect's structures."]}}